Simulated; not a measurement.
{"formula": "OsB2", "space_group": "Pmmn", "property": "relaxed structure and formation energy", "method": {"name": "r²SCAN", "program": "our DFT code", "known_error": "On alloys and other crystals with few anions or none in our tests, it missed measured formation enthalpies by 0.05 eV per atom and volumes by 1.5% on average. Its competing phases and elements may have used one too. Put on one zero, their energies agreed within 0.13 meV per atom in nine of ten, but about one magnetic run in fifty ended in another state."}, "notes": ["A learned potential took the relaxation's first steps, and DFT finished it. No distortion of lower symmetry was looked for, except any that an order of spins or orbitals brings, so the crystal may be unstable against one.", "The values with spin–orbit coupling rest on a further run, with no atom moved. All the others leave it out. In our tests on six compounds, our DFT code and VASP differed by 0.01 eV per atom on average in the coupling's effect on the formation energy.", "The hull is built from a list of measured and predicted phases of these elements, in the same method. Most of those were relaxed by a learned potential and then loosely by DFT, which in a few left the potential's cell as it was.", "In our tests the cohesive energies of 22 transition metals missed by 0.4 eV per atom on average, and a compound carries its elements' errors in proportion.", "The states at the Fermi level are averaged over about 0.1 eV.", "The formation energy is relative to hcp Os and α-rhombohedral B."], "values": {"formation_energy_eV_per_atom": -0.232, "energy_above_hull_meV_per_atom": 0, "cohesive_energy_eV_per_atom": 7.07, "band_gap_eV": 0.0, "states_at_fermi_level_per_eV_per_atom": 0.18, "unenhanced_sommerfeld_coefficient_mJ_per_K2_per_mol_of_atoms": 0.43, "density_g_per_cm3": 12.82, "volume_Å3_per_atom": 9.15, "magnetic_order": "none", "formation_energy_with_spin_orbit_eV_per_atom": -0.214, "band_gap_with_spin_orbit_eV": 0.0, "states_at_fermi_level_with_spin_orbit_per_eV_per_atom": 0.18, "dimensions_of_bonding": 3, "is_polar": false, "nearest_neighbours_Å": {"B–B": 1.82, "Os–B": 2.17}, "neighbours": {"Os": "8 B (2 at 2.17, 4 at 2.19 and 2 at 2.30 Å) and 6 Os (2 at 2.88 and 4 at 3.03 Å)", "B": "3 B (1 at 1.82 and 2 at 1.90 Å) and 4 Os (1 at 2.17, 2 at 2.19 and 1 at 2.30 Å)"}, "lowest_mixture_of_other_formulas": [{"formula": "Os2B3", "space_group": "P6_3/mmc", "share_of_atoms": 0.833, "formation_energy_eV_per_atom": -0.274, "structure_is_from": "the Materials Project"}, {"formula": "B", "share_of_atoms": 0.167}], "energy_above_that_mixture_meV_per_atom": -4}, "measured": ["Measured at an unlisted temperature: a = 2.872 Å, b = 4.684 Å and c = 4.076 Å (Acta Chemica Scandinavica, 1963; COD 1510804). The relaxed volume is 0.1% larger. In the measured cell, the relaxed fractional coordinates put every atom within 0.03 Å of its measured place.", "The measured isotropic Young's modulus is 410 ± 35 GPa, by nanoindentation, on single grains (Chung et al., Applied Physics Letters, 2008).", "The measured Debye temperature is 539 K, from the low-temperature heat capacity, on a single crystal (Singh et al., arXiv:1006.5651, 2010).", "The measured melting point is about 2140 K (quoted by Singh et al., arXiv:cond-mat/0612605, 2006).", "The measured resistivity is 36 μΩ cm, at 300 K, by a four-probe measurement, on a polycrystal (Singh et al., arXiv:cond-mat/0612605, 2006).", "The measured electron–phonon coupling is 0.5, by McMillan's formula with μ* = 0.15, from the critical temperature, on a single crystal (Singh et al., arXiv:1006.5651, 2010).", "The measured superconducting critical temperature is 2.1 K, by heat capacity, on a single crystal (Singh et al., arXiv:1006.5651, 2010).", "The measured Sommerfeld coefficient is 1.95 mJ/K² per mole of formula units, below 10 K, by heat capacity, on a single crystal (Singh et al., arXiv:1006.5651, 2010).", "Measured: Sommerfeld coefficient 0.65 mJ/(K² mol of atoms) (below 10 K, by heat capacity, on a single crystal).", "Measured: band gap 0 eV (orthorhombic, metallic, no gap).", "Measured: density 12.828 g/cm³ (X-ray).", "Measured: density 12.83 g/cm³ (orthorhombic, theoretical density from lattice).", "Measured: density 12.83 g/cm³ (orthorhombic, theoretical density).", "Measured: volume 9.18 Å³/atom (diffraction).", "Measured: volume 9.14 Å³/atom (diffraction)."], "structure": {"origin_choice": 2, "cell": {"a": 2.876, "b": 4.683, "c": 4.075}, "sites": [["Os", "2a", 0.25, 0.25, 0.1561], ["B", "4e", 0.25, 0.0557, 0.6388]], "relaxed_in": "r²SCAN", "before_relaxation": {"source": "a measured one from the Crystallography Open Database", "space_group": "Pmmn", "origin_choice": 2, "cell": {"a": 2.872, "b": 4.684, "c": 4.076}, "sites": [["Os", "2a", 0.25, 0.25, 0.1535], ["B", "4e", 0.25, 0.058, 0.632]]}}, "notes_on_the_results": {"notes": ["Only estimates put some other structures of this formula higher, so one may still be lower. They rest partly on a stored DFT result in VASP's r²SCAN, shifted by a fit to the scale of our DFT code's r²SCAN, and partly on a structure that a learned potential relaxed, and DFT didn't. The nearest are in space groups P6_3/mmc and Pnma, and are estimated to lie about 20 and 150 meV per atom higher.", "The relaxed crystal is itself among the listed phases, one from the Materials Project, and the Materials Project or the COD lists a sample in its space group.", "No lower state came from starting with parallel spins."]}, "run_times": {"relaxation_and_ground_state": ["Our DFT code, r²SCAN single point, 5 runs (6 atoms): from 5 s (160 k-points, spin-polarised) to 9 s (1,584 k-points) on 4 vCPUs (AMD EPYC), summing to 35 s.", "Our DFT code, r²SCAN relaxation (6 atoms, 672 k-points, 7 steps): 12 s on 4 vCPUs (AMD EPYC).", "Our DFT code, r²SCAN relaxation (6 atoms, 1,584 k-points, 4 steps): 7 s on 16 vCPUs (AMD EPYC).", "Our DFT code, r²SCAN single point with band energies (6 atoms, 756 k-points, bands at 584 k-points): 10 s on 4 vCPUs (AMD EPYC).", "Our DFT code, r²SCAN single point with density of states (6 atoms, 378 k-points, 3,024-point k-mesh for the density of states): 8 s on 4 vCPUs (AMD EPYC).", "Our DFT code, r²SCAN+SOC single point with density of states (6 atoms, 378 k-points, 3,024-point k-mesh for the density of states): 13 s on 16 vCPUs (AMD EPYC).", "Together these used 9.7 vCPU-minutes."]}}